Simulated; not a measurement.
{"formula": "Fr4AmO5", "space_group": "C2", "property": "relaxed structure and formation energy", "method": {"name": "r²SCAN", "program": "dft", "known_error": "On compounds of Pa to Cm in our tests, with or without rVV10, it missed over 50 measured formation enthalpies by 0.07 to 0.08 eV per atom and 147 volumes by 2.2% on average."}, "notes": ["DFT took every step of the relaxation. No distortion of lower symmetry was looked for, except any that an order of spins or orbitals brings, so the crystal may be unstable against one.", "The values with spin–orbit coupling rest on a further run, with no atom moved and the spins started along c. All the others leave it out. With Pa to Cm we haven't tested the coupling's effect on the formation energy against measurement, and it can differ much between functionals and between programs.", "The hull is built from a list of measured and predicted phases of these elements, in the same method. Most of those were relaxed by a learned potential and then loosely by DFT, which in a few left the potential's cell as it was.", "The density takes Am's mass number as 243.", "A label such as Fr1 counts that element's sites, in the structure's order.", "Nearly all the compounds of Am and Fr from which the hull is built are copies of like elements' compounds, so a missing competing phase is likelier than usual.", "A partly filled 5f shell has several states in r²SCAN, and a calculation can end in one that is up to 0.1 eV per atom above the lowest, with another gap and another ranking of the magnetic orders. An order of the 5f electrons can distort a crystal far more here than it really does: in our tests it strained a cubic one by 3.5%. In our tests against measurement, r²SCAN bound trivalent americium too weakly, by about 0.8 eV for each Am atom, and tetravalent by 0.4. So it can make americium divalent where it really isn't.", "The moments on americium are the spins alone, without the orbital moment. In trivalent americium, the usual kind, the orbital moment cancels the spin, so americium may really have no moment.", "Francium and americium have no stable isotopes, so this crystal is radioactive.", "Its gap is called direct or indirect in the zone of the magnetic cell, which is twice as large as the crystal's primitive cell and folds its bands. r²SCAN puts the filled 5f levels of americium too high and the empty ones too low, so the real gap may be much wider than r²SCAN's, as it was by 1.5 to 2 eV in our tests of three dioxides.", "r²SCAN can choose the wrong magnetic order, or give one to a crystal that really has none."], "caution": "Some of these results are doubtful; see the notes after them.", "values": {"formation_energy_eV_per_atom": -1.778, "energy_above_hull_meV_per_atom": 22, "band_gap_eV": 0.72, "gap_is_direct": true, "least_direct_gap_eV": 0.72, "density_g_per_cm3": 7.79, "volume_Å3_per_atom": 25.92, "magnetic_order": "antiferromagnetic", "kind_of_order_is_decided_in_this_method": false, "net_moment_μB_per_formula_unit": 0.0, "formation_energy_with_spin_orbit_eV_per_atom": -1.864, "band_gap_with_spin_orbit_eV": 0.71, "dimensions_of_bonding": 3, "is_polar": true, "nearest_neighbours_Å": {"Am–O": 1.96, "Fr–O": 2.96}, "neighbours": {"Fr1": "6 O (5 at 2.96 to 3.28 and 1 at 3.82 Å) [2 more O at 4.45 to 4.52 Å]", "Fr2": "6 O (5 at 3.00 to 3.36 and 1 at 3.77 Å)", "Am": "5 O (2 at 1.96, 2 at 2.05 and 1 at 2.08 Å) [AmO₅ square pyramid]", "O1": "1 Am at 2.08 Å and 4 Fr (2 at 2.96 and 2 at 3.01 Å)", "O2": "1 Am at 1.96 Å and 5 Fr (4 at 3.06 to 3.28 and 1 at 3.77 Å)", "O3": "1 Am at 2.05 Å and 5 Fr (4 at 3.00 to 3.36 and 1 at 3.82 Å)"}, "lowest_mixture_of_other_formulas": [{"formula": "Fr6AmO6", "space_group": "R-3", "share_of_atoms": 0.65, "formation_energy_eV_per_atom": -1.658, "structure_is_by_analogy": true}, {"formula": "Fr2AmO4", "space_group": "I4/mmm", "share_of_atoms": 0.35, "formation_energy_eV_per_atom": -2.06, "structure_is_by_analogy": true}], "energy_above_that_mixture_meV_per_atom": 20}, "structure": {"cell": {"a": 12.85, "b": 6.18, "c": 9.096, "beta": 134.14}, "sites": [["Fr", "4c", 0.0958, 0, 0.7994], ["Fr", "4c", 0.2027, 0.5139, 0.6041], ["Am", "2a", 0, 0.482, 0], ["O", "2a", 0, 0.1458, 0], ["O", "4c", 0.0723, 0.4876, 0.8685], ["O", "4c", 0.2057, 0.5393, 0.2778]], "relaxed_in": "r²SCAN", "before_relaxation": {"source": "a guess, made by putting other elements into another crystal's structure, with its cell estimated from like compounds, by learned potentials and a fit to DFT's volumes", "left_out_as_compressed": true, "compared_with": "the relaxed cell, which is over 3% larger"}}, "notes_on_the_results": {"notes": ["The crystal's relaxation began in space group I4 with 10 atoms in the primitive cell, and didn't keep that symmetry.", "The formation energy is relative to bcc Fr (a calculated form, as the solid has never been made), distorted double hcp Am (antiferromagnetic in r²SCAN, unlike the real metal) and O₂ molecules.", "The crystal lies 22 meV per atom above another structure of this formula, one built by analogy with a form of K₄UO₅, in space group P-1. That structure has a formation energy of −1.800 eV per atom and 24.6 Å³ per atom, and is listed with 20 atoms in its primitive cell. On its own mesh of k-points, that structure's gap is 0.6 eV in r²SCAN (a full calculation may find another magnetic order, and a gap that differs by about 1 eV).", "The magnetic order is undecided, since the lowest states are too close to rank with confidence.", "The starting structure's symmetry leaves electrons in a partly filled degenerate level, so strains that split it were tried too, and led to this state.", "Spin–orbit coupling, which the search of orders leaves out, splits an f shell's levels by itself, so the real crystal may gain nothing by distorting.", "Spin–orbit coupling changes the gap by at most a third, and on average narrows the direct gaps by under a third of the least one, so the bands are taken not to be inverted by it."]}, "run_times": {"relaxation_and_ground_state": ["r²SCAN single point, 13 runs (spin-polarised): from 64 s (10 atoms, 45 k-points, light settings) to 2.5 min (10 atoms, 4×4×4 k-mesh, light settings) on 4 vCPUs (Intel Xeon), summing to 22 min.", "r²SCAN single point, 20 runs (spin-polarised): from 27 s (10 atoms, 48 k-points, light settings) to 9.5 min (20 atoms, 96 k-points, light settings) on 16 vCPUs, summing to 30 min.", "r²SCAN relaxation, 4 runs (spin-polarised): from 79 s (10 atoms, 160 k-points, 2 steps) to 6.9 min (10 atoms, 100 k-points, 11 steps) on 16 vCPUs (Intel Xeon), summing to 17 min.", "r²SCAN relaxation (20 atoms, 40 k-points, spin-polarised, 9 steps): 46 min on 32 vCPUs (Intel Xeon).", "r²SCAN relaxation, with its SCF unconverged (20 atoms, 40 k-points, spin-polarised): 7.8 min on 16 vCPUs (Intel Xeon).", "r²SCAN single point with band energies, 3 runs (20 atoms, spin-polarised): from 51 s (32 k-points, bands at 13 k-points) to 8.0 min (84 k-points, bands at 170 k-points) on 16 vCPUs, summing to 11 min.", "r²SCAN+SOC single point with band energies, 2 runs (20 atoms, 32 k-points): 8.8 min (bands at 13 k-points) and 82 min (with a search for the band edges over many further k-points) on 16 vCPUs.", "Together these used 68 vCPU-hours."]}}